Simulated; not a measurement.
{"series": "Fluorite oxides with 2 Sr on cation sites and 2 anion vacancies, in a cell of 32 formula units, as a (111) film at -2% strain", "what_changes": "the host", "about": "These values are gathered from the members' own records, and the series may have further members that aren't given here. A pair of members is compared in the methods that have both. The methods disagree on it if two put it in opposite orders, each by more than any stated margin, and it's otherwise too close to tell if one is within that margin. Signs are counted likewise. A percentage is null where the mean size is within the margin. Agreement between methods doesn't show that they're right.", "quantities": [{"quantity": "the tetragonal (P4₂/nmc) phase's energy over that of the polar phase in the film's named orientation, in meV per formula unit"}, {"quantity": "the best-oriented polar phase's energy over that of the polar phase in the film's named orientation, in meV per formula unit"}, {"quantity": "the polar phase's gap, in eV", "methods_and_checks": ["DFT, from structures that the learned potential PET-MAD proposed. Each semilocal functional has its own relaxations, and any other method is a single point on those of r²SCAN+rVV10. A film is a bulk cell, strained from its own composition's stress-free polar phase. The gap counts a defect's level. The nearest checks against measurements follow. The HSE06 gap, against a film of Hf0.5Zr0.5O2: 6% too high on 1 value (mark 10%). This met our marks."], "members": [{"member": "Hf0.5Zr0.5O2", "r²SCAN+rVV10": 4.23, "r²SCAN": 4.24, "PBEsol": 3.74, "LDA": 3.74, "HSE06": 5.35}, {"member": "HfO2", "r²SCAN+rVV10": 4.3, "r²SCAN": 4.35, "PBEsol": 3.81, "LDA": 3.78, "HSE06": 5.43}, {"member": "ZrO2", "r²SCAN+rVV10": 4.1, "r²SCAN": 4.13, "PBEsol": 3.64, "LDA": 3.76, "HSE06": 5.22}], "agreement": {"margin": 0.03, "all methods": {"on_each_member's_sign": {"agree": 3, "disagree": 0}, "on_each_pair's_order": {"agree": 1, "disagree": 0, "too_close_to_tell": 2}}, "r²SCAN against r²SCAN+rVV10": {"on_each_member's_sign": {"agree": 3, "disagree": 0}, "on_each_pair's_order": {"agree": 3, "disagree": 0}, "mean_difference": 0.03, "mean_absolute_difference_as_percent_of_the_mean_size": 0.7, "mean_absolute_difference_in_changes_between_members_as_percent_of_their_mean_size": 20.0}, "PBEsol against r²SCAN+rVV10": {"on_each_member's_sign": {"agree": 3, "disagree": 0}, "on_each_pair's_order": {"agree": 3, "disagree": 0}, "mean_difference": -0.48, "mean_absolute_difference_as_percent_of_the_mean_size": 11.4, "mean_absolute_difference_in_changes_between_members_as_percent_of_their_mean_size": 15.0}, "LDA against r²SCAN+rVV10": {"on_each_member's_sign": {"agree": 3, "disagree": 0}, "on_each_pair's_order": {"agree": 1, "disagree": 0, "too_close_to_tell": 2}, "mean_difference": -0.45, "mean_absolute_difference_as_percent_of_the_mean_size": 10.7, "mean_absolute_difference_in_changes_between_members_as_percent_of_their_mean_size": 90.0}, "HSE06 against r²SCAN+rVV10": {"on_each_member's_sign": {"agree": 3, "disagree": 0}, "on_each_pair's_order": {"agree": 3, "disagree": 0}, "mean_difference": 1.12, "mean_absolute_difference_as_percent_of_the_mean_size": 26.7, "mean_absolute_difference_in_changes_between_members_as_percent_of_their_mean_size": 5.0}}}, {"quantity": "the barrier to uniform reversal across the cation planes, in meV per formula unit"}, {"quantity": "the barrier on the lowest free path found, in meV per formula unit"}, {"quantity": "the polarisation that reverses across the cation planes, in μC/cm²", "methods_and_checks": ["DFT, from structures that the learned potential PET-MAD proposed. Each semilocal functional has its own relaxations, and any other method is a single point on those of r²SCAN+rVV10. A film is a bulk cell, strained from its own composition's stress-free polar phase. The nearest checks against measurements follow, for r²SCAN+rVV10. The polarisation by the tetragonal route, against spontaneous ones inferred from Y-doped HfO2 films: 12% off on 3 values (mark 20%). This met our marks. That polarisation, against √3 times the remanent one of (111) HfO2 films with Ce, Y or Zr: 2.1 times as large on 5 values (mark 20%); the changes are 46% off; 2 of 2 go the right way. This missed our marks. A remanent value counts only the part of a film that is polar and switches."], "members": [{"member": "Hf0.5Zr0.5O2", "r²SCAN+rVV10": 61.9, "r²SCAN": 63.5, "PBEsol": 63.0, "LDA": 63.5}, {"member": "HfO2", "r²SCAN+rVV10": 62.3, "r²SCAN": 63.9, "PBEsol": 63.1, "LDA": 63.0}, {"member": "ZrO2", "r²SCAN+rVV10": 62.4, "r²SCAN": 63.8, "PBEsol": 63.4, "LDA": 69.2}], "agreement": {"margin": 0.3, "all methods": {"on_each_member's_sign": {"agree": 3, "disagree": 0}, "on_each_pair's_order": {"agree": 0, "disagree": 1, "too_close_to_tell": 2}}, "r²SCAN against r²SCAN+rVV10": {"on_each_member's_sign": {"agree": 3, "disagree": 0}, "on_each_pair's_order": {"agree": 1, "disagree": 0, "too_close_to_tell": 2}, "mean_difference": 1.53, "mean_absolute_difference_as_percent_of_the_mean_size": 2.5, "mean_absolute_difference_in_changes_between_members_as_percent_of_their_mean_size": 40.0}, "PBEsol against r²SCAN+rVV10": {"on_each_member's_sign": {"agree": 3, "disagree": 0}, "on_each_pair's_order": {"agree": 1, "disagree": 0, "too_close_to_tell": 2}, "mean_difference": 0.967, "mean_absolute_difference_as_percent_of_the_mean_size": 1.6, "mean_absolute_difference_in_changes_between_members_as_percent_of_their_mean_size": 60.0}, "LDA against r²SCAN+rVV10": {"on_each_member's_sign": {"agree": 3, "disagree": 0}, "on_each_pair's_order": {"agree": 1, "disagree": 1, "too_close_to_tell": 1}, "mean_difference": 3.03, "mean_absolute_difference_as_percent_of_the_mean_size": 4.9, "mean_absolute_difference_in_changes_between_members_as_percent_of_their_mean_size": 1220.0}}}]}